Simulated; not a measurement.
{"formula": "Rb2CdSiTe4", "space_group": "I-42m", "property": "Bader charges", "method": {"name": "r²SCAN+rVV10, with Bader's analysis of the density", "program": "our DFT code", "known_error": "In our tests on over 100 crystals, our DFT code's and VASP's mean charges of an element differed by 0.01 e in the median, and by about 0.3 e at most, in perchlorates, where our DFT code's match a calculation with all the electrons."}, "notes": ["A Bader charge is not an oxidation state: in a salt it's usually smaller, and in an alloy it also counts how the atoms share the space.", "Our own script averages the atoms' charges, and gives any maximum of the density on a bond between two like atoms of a non-metal or metalloid to those atoms.", "The values leave out spin–orbit coupling.", "The remaining notes are on the crystal's structure and ground state.", "The gap in r²SCAN+rVV10 is typically 20 to 30% too narrow, by our tests.", "With spin–orbit coupling a gap in r²SCAN+rVV10 is usually too narrow, so it needn't be nearer the real one than the gap without."], "values": {"mean_charges_e": {"Rb": 0.78, "Cd": 0.61, "Si": 0.86, "Te": -0.76}, "mean_basin_volumes_Å3": {"Rb": 27.2, "Cd": 23.6, "Si": 16.4, "Te": 45.5}}, "structure": {"cell": {"a": 8.746, "c": 7.229}, "sites": [["Rb", "4c", 0, 0.5, 0], ["Cd", "2a", 0, 0, 0], ["Si", "2b", 0, 0, 0.5], ["Te", "8i", 0.162, 0.162, 0.2824]], "relaxed_in": "r²SCAN+rVV10", "starting_structure": "a calculated one, made by putting other elements into a structure from the Materials Project or the Crystallography Open Database and relaxing it with the learned potential PET-OMat"}, "ground_state": {"method": "r²SCAN+rVV10", "program": "our DFT code", "energy_above_hull_meV_per_atom": 0, "magnetic_order": "none"}, "run_times": {"this_property": ["Our DFT code, r²SCAN+rVV10 single point with Bader charges (8 atoms, 144 k-points): 23 s on 4 vCPUs (Intel Xeon)."]}}